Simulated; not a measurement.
{"formula": "Ba2AgP", "space_group": "R3m", "property": "orbital make-up of the electronic states", "method": {"name": "r²SCAN+rVV10, with Löwdin's projections of the states", "program": "our DFT code", "known_error": "In our tests on 61 crystals, our DFT code and VASP agreed within 0.05 eV on a centre and 1 point on a share nine times in ten, but another choice of orbitals often changes a share by 10 to 60% of itself, and typically moves a centre by 0.1 eV, or by 0.3 for an early metal's d and 0.7 for a metal's p."}, "notes": ["Our DFT code projects the states on free atoms' orbitals, made orthogonal by Löwdin's method, and our own script averages over energy, so counts and shares are approximate.", "A shell's centre is the mean energy of the middle 80% of its filled states, over all its element's atoms, and its marks are the means around their 10% and 90% points. Its count includes its share of the bonds, so a formally empty shell has one too.", "Energies are from the valence-band top, and states are counted down to −12 eV, or −17 for Ba 5p and P 3p. A shell may have gaps between its marks, so its centre is a mean and needn't be a level. Weight in a distant band can pull a mark far out, and the centre too.", "The shares of the highest filled and the lowest empty state are means over any states that are degenerate with them. Those within 0.3 eV can differ, since a flatter band nearby can outweigh that state.", "The empty d shell of Ba is projected on for the shares, and not for the counts.", "The d shell of Ba is wide enough to take in part of the neighbours' states, so its weight in the filled states can be too high.", "These states are calculated without spin–orbit coupling, which would split Ba 5p."], "caution": "Some of these results are doubtful; see the notes after them.", "structure": {"cell": {"a": 4.633, "c": 24.242}, "sites": [["Ba", "3a", 0, 0, 0], ["Ba", "3a", 0, 0, 0.1932], ["Ag", "3a", 0, 0, 0.4318], ["P", "3a", 0, 0, 0.5958]], "relaxed_in": "r²SCAN+rVV10", "starting_structure": "a calculated one from the Alexandria database"}, "values": {"filled_shells": {"Ba 5p": {"electrons_per_atom": 6.0, "centre_eV": -12.7, "lower_mark_eV": -13.0, "upper_mark_eV": -12.4}, "Ag 4d": {"electrons_per_atom": 9.9, "centre_eV": -3.8, "lower_mark_eV": -3.9, "upper_mark_eV": -3.7}, "P 3p": {"electrons_per_atom": 4.9, "centre_eV": -0.39, "lower_mark_eV": -1.5, "upper_mark_eV": -0.1}}, "shares_within_0.3_eV_of_the_valence_band_top_percent": {"P 3p": 64, "Ba 5d": 26, "the rest": 10}, "shares_within_0.3_eV_of_the_conduction_band_bottom_percent": {"Ba 5d": 53, "P 3p": 6, "the rest": 40}, "shares_of_the_highest_filled_state_percent": {"P 3p": 61, "Ba 5d": 17, "the rest": 22}, "shares_of_the_lowest_empty_state_percent": {"Ba 5d": 48, "P 3p": 2, "the rest": 51}}, "ground_state": {"method": "r²SCAN+rVV10", "program": "our DFT code", "energy_above_hull_meV_per_atom": 136, "magnetic_order": "none"}, "notes_on_the_results": {"notes": ["The highest energy at which Ba 5p holds most of the states is −12.51 eV, and the next band begins 4.60 eV above that.", "The rest of the states lies in shells that aren't named, such as most elements' outer s, or in no orbital, as between the atoms. At the conduction-band bottom it is so large that the named shells are a poor description. Most metals' empty p shells aren't projected on, so their neighbours' counts and shares take in part of that weight.", "The remaining notes are on the crystal's structure and ground state.", "At its size, the gap in r²SCAN+rVV10 is typically 20 to 40% too narrow, by our tests, and can be under half the real one."]}, "run_times": {"this_property": ["Our DFT code, r²SCAN+rVV10 single point with density of states, 2 runs (4 atoms, 8×8×8 k-mesh, 14×14×14 k-mesh for the density of states): 16 to 23 s each on 16 vCPUs (AMD EPYC).", "Of these, the runs added for the analysis of the shells (methods run: r²SCAN+rVV10) used 4.3 vCPU-minutes.", "Of these, the runs added for the analysis of the band edges (methods run: r²SCAN+rVV10) used 6.1 vCPU-minutes.", "A calculation may also rest on runs that weren't added for it."]}}